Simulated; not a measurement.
{"formula": "CdPdF6", "space_group": "R-3", "property": "Seebeck coefficient against doping and temperature", "of": {"carriers": "electrons"}, "method": {"name": "Boltzmann equation at a constant relaxation time, on HSE06's bands with spin–orbit coupling, as our own script fitted them to its levels and r²SCAN's", "program": "The DFT code and BoltzTraP2 26.3.1", "known_error": "In our only tests with gaps over 1 eV in r²SCAN, on three oxides and TiCoSb, whose gaps reach 2.2 eV, it fell short of all 14 measured coefficients, typically by a third."}, "notes": ["BoltzTraP2 interpolated the bands from 148 k-points that symmetry leaves distinct, and misses further points near the edges by about 1 meV.", "Each mass is that of one parabolic band with as many electrons and the same conductivity or Seebeck coefficient.", "The values without an axis are for grains of all orientations side by side.", "While one sign of carrier conducts, the coefficient depends on how the relaxation time changes with energy, and not on its length. The second set of values has scattering in proportion to the density of states, which in doped crystals missed measurements by more, nearly always falling short, and sometimes had the wrong sign.", "Doping only moves the Fermi level in the static crystal's bands, which is crude at 10²¹ per cm³. Phonon drag and polarons are left out, and whether the crystal can be so doped or so heated isn't calculated.", "The remaining notes are on the crystal's structure and ground state.", "In our tests on compounds of Rh, Ir, Pd, Pt or Au with oxygen or a halogen, the gap in r²SCAN was typically 30 to 50% narrower than HSE06's, which may itself be too wide."], "caution": "Some of these results are doubtful; see the notes after them.", "structure": {"cell": {"a": 5.085, "c": 14.476}, "sites": [["Cd", "3a", 0, 0, 0], ["Pd", "3b", 0, 0, 0.5], ["F", "18f", 0.0217, 0.3673, 0.0892]], "relaxed_in": "r²SCAN", "starting_structure": "a calculated one from the Materials Project"}, "values": {"net_doping_per_cm3": [1e+18, 1e+19, 1e+20, 1e+21], "seebeck_coefficient_microvolt_per_K": {"300 K": [-735, -537, -339, -152], "600 K": [-806, -607, -409, -213], "900 K": [-840, -642, -443, -245]}, "seebeck_coefficient_with_scattering_by_density_of_states_microvolt_per_K": {"300 K": [-686, -488, -292, -110], "600 K": [-765, -567, -369, -176], "900 K": [-808, -610, -412, -216]}, "seebeck_coefficient_by_axis_microvolt_per_K": {"a": {"300 K": [-738, -540, -342, -155], "600 K": [-807, -608, -410, -214], "900 K": [-839, -641, -442, -244]}, "c": {"300 K": [-732, -534, -336, -150], "600 K": [-804, -606, -408, -212], "900 K": [-841, -642, -444, -246]}}, "conductivity_over_relaxation_time_1e18_per_ohm_m_s": {"300 K": [0.0093, 0.093, 0.92, 8.8], "600 K": [0.0075, 0.075, 0.74, 7.0], "900 K": [0.006, 0.06, 0.59, 5.6]}, "conductivity_over_relaxation_time_by_axis_1e18_per_ohm_m_s": {"a": {"300 K": [0.007, 0.07, 0.7, 6.7], "600 K": [0.0057, 0.057, 0.57, 5.4], "900 K": [0.0046, 0.046, 0.46, 4.4]}, "c": {"300 K": [0.014, 0.14, 1.4, 13], "600 K": [0.011, 0.11, 1.1, 10], "900 K": [0.0087, 0.087, 0.86, 8.2]}}, "fermi_level_above_the_conduction_band_bottom_eV": {"300 K": [-0.16, -0.1, -0.04, 0.04], "600 K": [-0.38, -0.26, -0.14, -0.01], "900 K": [-0.61, -0.43, -0.25, -0.06]}, "conductivity_mass_in_electron_masses": {"300 K": [3.0, 3.0, 3.1, 3.2], "600 K": [3.8, 3.8, 3.8, 4.0], "900 K": [4.7, 4.7, 4.8, 5.0]}, "seebeck_mass_in_electron_masses": {"300 K": [6.5, 6.5, 6.5, 6.3], "600 K": [5.6, 5.6, 5.6, 5.4], "900 K": [4.9, 4.9, 4.9, 4.7]}, "highest_power_factor_over_relaxation_time_1e10_W_per_m_K2_s": {"300 K": 20, "600 K": 32, "900 K": 34}, "doping_at_that_power_factor_per_cm3": {"300 K": 9e+20, "600 K": 1e+21, "900 K": 1e+21}, "seebeck_coefficient_at_that_power_factor_microvolt_per_K": {"300 K": -158, "600 K": -213, "900 K": -245}, "gap_of_these_bands_eV": 4.08}, "ground_state": {"method": "r²SCAN", "program": "dft", "energy_above_hull_meV_per_atom": 0, "magnetic_order": "none"}, "notes_on_the_results": {"notes": ["The bands are r²SCAN's, corrected by a fit to HSE06's own levels at 48 k-points. Near the edges the fit misses a point that is left out of it by about 2 meV, on average.", "The bands have a gap of 4.08 eV, against a gap of 2.36 eV in r²SCAN with spin–orbit coupling.", "Within 0.3 eV of their bottom, the conduction bands have minima at the zone-boundary point k = (0, 0.5, 1) (3 valleys). Here k is in the reciprocal axes of the conventional cell. Valleys with a barrier of under 15 meV between them count as one.", "The highest power factor is sought among the dopings of 10¹⁷ to 10²¹ per cm³ that give the coefficient the carriers' own sign, and leave the Fermi level within 0.5 eV of the gap. At 600 and 900 K it is still rising at one of those limits."]}, "run_times": {"this_property": ["r²SCAN+SOC single point with band energies, 3 runs (8 atoms, 98 k-points): from 8 s (bands at 26 k-points) to 14 s (bands at 87 k-points) on 16 vCPUs (AMD EPYC), summing to 34 s.", "r²SCAN+SOC single point with band energies (8 atoms, 98 k-points, bands at 10 k-points): 17 s on 4 vCPUs (Intel Xeon).", "Gaussian-process model of a hybrid's correction to the bands, 3 runs: 1 s each on 4 vCPUs (Intel Xeon), summing to 3 s.", "HSE06+SOC single point with band energies, 2 runs (8 atoms, 50 k-points, light settings): 54 s (bands at 17 k-points) and 64 s (bands at 21 k-points) on 16 vCPUs (AMD EPYC).", "BoltzTraP2, band interpolation and Boltzmann transport (8 atoms, 7 bands, 148 irreducible k-points): 6 s on 4 vCPUs (Intel Xeon).", "BoltzTraP2, band interpolation and search for valleys (8 atoms, 7 bands, 148 irreducible k-points): 2 s on 4 vCPUs (Intel Xeon).", "Together these used 42 vCPU-minutes."]}}